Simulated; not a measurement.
{"formula": "MgHg2Cd2Te5", "space_group": "I-4m2", "property": "large polarons", "method": {"name": "r²SCAN+rVV10, by Fröhlich's model and Feynman's solution of it, from the band masses, the Born charges and the vibrations at Γ, with the response to a field in r²SCAN", "program": "dft", "known_error": "In our tests on six simple semiconductors and halides, the electrons' coupling lay within 20% of the value that follows from measurements in five (listed by Devreese, arXiv:cond-mat/0004497) and was half of it in CuCl (whose measured phonon we took from memory), and holes, edges of d or f bands and compounds of Pb, Bi or Po weren't tested."}, "notes": ["Spin–orbit coupling is left out. Where an edge is made of the levels of Hg or Te, other than s levels, it can change that carrier's mass severalfold, and the other values change with the mass.", "Masses are in electron masses, at the polar phonons' energy from each band edge, and α is the Fröhlich coupling. The model leaves out short-range forces, which can trap a carrier whatever its α.", "The remaining notes are on the crystal's structure and ground state.", "The ground state's two gaps alone don't show whether spin–orbit coupling has inverted the bands.", "Without spin–orbit coupling, a narrow gap in r²SCAN+rVV10 of a compound of Sb, Te, Hg or Tl can be too wide as well as too narrow.", "With spin–orbit coupling a gap in r²SCAN+rVV10 is usually too narrow, unless the bands are inverted, so it needn't be nearer the real one than the gap without."], "caution": "Some of these results are doubtful; see the notes after them.", "values": {"electron_frohlich_coupling": null, "electron_polaron_binding_meV": null, "electron_polaron_mass_m_e": null, "hole_frohlich_coupling": null, "hole_polaron_binding_meV": null, "hole_polaron_mass_m_e": null, "mean_longitudinal_polar_phonon_meV": null}, "structure": {"cell": {"a": 4.606, "c": 32.434}, "sites": [["Mg", "2a", 0, 0, 0], ["Hg", "4e", 0, 0, 0.1997], ["Cd", "4e", 0, 0, 0.401], ["Te", "2c", 0, 0.5, 0.25], ["Te", "4f", 0, 0.5, 0.0484], ["Te", "4f", 0, 0.5, 0.6491]], "relaxed_in": "r²SCAN+rVV10", "starting_structure": "a calculated one, made by putting other elements into a structure from the Materials Project or the Crystallography Open Database and relaxing it with the learned potential PET-OMat"}, "ground_state": {"method": "r²SCAN+rVV10", "program": "dft", "energy_above_hull_meV_per_atom": 4, "magnetic_order": "none"}, "notes_on_the_results": {"notes": ["A polar vibration is so soft that the coupling depends on small errors in the forces. The lowest polar one lies at 16 cm⁻¹, and its kinetic energy is 76% Hg and 23% Te. Adding (2.5 meV)² to the square of each vibration's energy changes the coupling by more than our limit of 8%.", "ε∞ is 8.81 and ε₀ is 13.3, and 1/ε∞ − 1/ε₀, as a mean over directions, is 0.0384. The longitudinal polar modes that screen most lie between 7 and 33 meV. One mean stands for them only roughly. Of all this, only ε∞ counts as a value.", "Electrons, at Γ: the conductivity mass is 0.071, and α uses ⟨√m⟩² = 0.071. Summed over the polar modes, α is 0.31, and with a mean phonon of 17 meV the length √(ħ/2mω) is 57.1 Å. The polaron is bound by 5.1 meV, and its mass is 0.074. None of these numbers for the electrons counts as a value, since they rest on that soft vibration.", "Holes, at Γ: the conductivity mass is 0.41, and α uses ⟨√m⟩² = 0.44, over 2 bands. Summed over the polar modes, α is 0.76, and with a mean phonon of 17 meV the length √(ħ/2mω) is 22.8 Å. The polaron is bound by 12.8 meV, and its mass is 0.49. With the band's anisotropy, the coupling is taken to add to the polaron's mass as α = 0.97 would in a round band. By direction and band, the masses run from about 0.066 to 2.1 or more, so one mass stands for them only roughly. None of these numbers for the holes counts as a value, since they rest on that soft vibration.", "The lowest vibration at Γ, at 16 cm⁻¹, is too near zero to tell whether the crystal would distort.", "With so narrow a calculated gap, ε∞ and a light band's mass can be far off, and the polarons' values with them."]}, "run_times": {"this_property": ["r²SCAN+rVV10 finite-difference Γ-point phonons with their ground state (10 atoms, 128 k-points): 2.5 min on 16 vCPUs (AMD EPYC).", "r²SCAN DFPT permittivity and Born charges with their ground state (10 atoms, 128 k-points, further k-points of its own for the field's response): 2.3 min on 4 vCPUs (AMD EPYC 9R45).", "r²SCAN+rVV10 single point with band energies (10 atoms, 81 k-points, bands at 49 k-points): 16 s on 16 vCPUs (AMD EPYC).", "Together these used 54 vCPU-minutes."]}}